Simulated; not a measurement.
{"material": "amorphous SiO₂/largely crystalline HfO₂ with an oxide layer of 50% B and 50% Ca", "family": "dipole layers between amorphous silica and largely crystalline hafnia", "design": {"dopant": "Ca", "codopant": "B", "share": 50}, "added_cations_1e14_per_cm2": {"B": 3.63, "Ca": 3.63}, "method": "Learned potentials made this structure. NEP89 quenched the two films, and PET-MAD relaxed them, and then, with every mass set to 25 u, melted the middle of the stack at 5000 K, held it at 3200 K for 4.5 ps, cooled it to 1400 K in 9 ps and then to 100 K, and relaxed it. r²SCAN at 500 eV (PAW, Γ point, dipole correction) then relaxed it for up to 12 steps, towards 0.12 eV/Å. Atoms tagged 0 stayed where the potentials put them, and those tagged 2 moved as one body. The undoped stacks' and crystalline oxides' values were calculated beforehand in the DFT code, with the same PAW files. A threshold shift is the vacuum step of a blank, which is the same stack with a layer of HfO₂, less this stack's.", "check_against_measurements": "This method missed its check: for six elements, differences between mean shifts were 0.32 V off, where 0.25 was allowed and predicting no change gives 0.44. That supports a large change's direction, and not its size. The other quantities are unchecked. No measured shift was compared for B. No measured shift was compared for Ca.", "limits": "There is no silicon channel, gate metal or fixed charge, and the layer was put at the interface by hand. The potentials have no explicit long-range electrostatics. PET-MAD's energies favour large dipoles more than r²SCAN's do, so it probably exaggerates differences between layers. The slab's free faces can set its gap. The melt's height is fixed by an assumed volume for each oxide, which the added thickness mostly repeats.", "note": "This is one small glass. Its step scatters from glass to glass by 0.6 to 1.2 V, depending on the layer, so only the mean of many is a prediction. A state's shares are as the DFT code divides it among the atoms, and another division would give other shares.", "zero_of_the_shifts": "The blank only adds HfO₂ to HfO₂, which should shift nothing, yet its vacuum step lies 0.26 ± 0.05 V from that of the stack with no layer, for an unknown cause. So the zero of these shifts is unsure by about that much, and those from the blank were mostly more negative than the measured ones.", "threshold_shift_of_all_cells_V": {"mean": -0.657, "standard_error": 0.076, "cells": 128, "mean_from_the_stack_with_no_layer": -0.392}, "r2SCAN": {"vacuum_step_hafnia_less_silica_eV": -0.426, "slab_gap_eV": 4.167, "highest_filled_state_shares": {"O": 0.95, "Si": 0.0, "Hf": 0.05, "B": 0.0, "Ca": 0.0}, "lowest_empty_state_shares": {"O": 0.63, "Si": 0.36, "Hf": 0.0, "B": 0.0, "Ca": 0.01}, "threshold_shift_V": -1.162, "largest_force_left_eV_per_angstrom": 0.074, "dopants": {"B": {"effective_coordination_number": 2.95, "oxygen_bond_angstrom": 1.374, "share_of_its_oxygens_on_Si": 0.33, "share_of_its_oxygens_on_Hf": 0.67}, "Ca": {"effective_coordination_number": 5.22, "oxygen_bond_angstrom": 2.337, "share_of_its_oxygens_on_Si": 0.5, "share_of_its_oxygens_on_Hf": 0.65}}, "Si_O_Si_bridges": 40, "oxygens_on_one_Si": 15, "O_O_bonds": 0}, "structure_from_the_learned_potentials": {"cell_angstrom": [10.5, 10.5, 29.0], "elements": "O Si O O Si O O O O O O O Si Si O O Si Si O O Si O O O O O O Si Si O Si Si O Si Si Si O Si O O O Si Si O O O O O Si Si O O Si Si O O O O O O Si O O O O Si O O O O Si O O O O Hf O O Hf O O O O O O O Hf O O O O O O Hf O O O O Hf O O O Hf Hf O O Hf Hf O O O O O O O O Hf O Hf O Hf Hf O Hf O Hf O Hf O Hf Hf O Hf O O Hf O Hf Hf O O Hf O Hf O O B O Ca Ca B O O O O B O O Ca Ca O B", "tags": "111010100010011100000100100111111011000101011111000100100001010010110010122222112211112221212122112212111122211111121222122221212111212122211211111111111111111111", "positions_angstrom": [[5.122, 4.427, 10.347], [4.608, 3.567, 14.419], [9.512, 2.033, 12.013], [10.174, 3.996, 5.44], [6.047, 4.192, 11.723], [6.128, 1.006, 5.918], [5.308, 1.471, 10.181], [4.032, 7.667, 8.542], [0.287, 7.834, 7.756], [8.171, 8.088, 8.106], [5.244, 3.453, 12.898], [9.475, 1.37, 5.831], [5.433, 10.312, 6.812], [3.779, 3.919, 9.676], [9.955, 8.57, 10.059], [6.403, 0.087, 11.927], [9.619, 8.668, 8.506], [2.504, 10.096, 7.074], [2.319, 4.42, 5.819], [2.261, 8.677, 6.272], [0.765, 8.012, 6.212], [6.919, 7.039, 10.175], [1.303, 0.606, 6.701], [10.314, 9.224, 5.601], [0.101, 8.509, 12.468], [5.412, 8.695, 6.495], [7.575, 3.194, 5.742], [0.546, 1.787, 17.348], [4.919, 0.294, 11.277], [2.643, 3.331, 10.499], [7.064, 6.994, 11.787], [6.84, 9.553, 13.082], [7.392, 3.5, 11.227], [4.936, 7.294, 7.237], [3.128, 0.87, 13.917], [8.717, 2.662, 10.789], [6.409, 2.52, 8.044], [6.594, 1.3, 9.106], [6.242, 6.45, 7.684], [9.802, 3.738, 10.03], [8.523, 5.543, 8.664], [0.762, 8.955, 11.004], [10.264, 0.127, 6.485], [8.037, 1.486, 9.802], [0.678, 3.372, 16.976], [6.431, 5.63, 12.314], [8.625, 7.217, 12.167], [6.234, 8.128, 12.592], [9.132, 2.937, 6.149], [0.816, 5.0, 6.072], [6.099, 10.469, 8.295], [2.094, 8.056, 10.514], [6.217, 2.586, 6.419], [9.75, 4.507, 8.538], [1.449, 1.494, 18.663], [9.269, 3.171, 7.753], [0.504, 5.069, 7.67], [4.152, 6.164, 6.361], [0.719, 6.55, 5.508], [4.389, 9.459, 10.514], [3.755, 4.588, 6.591], [4.054, 2.019, 14.665], [2.544, 9.824, 8.666], [3.454, 4.271, 8.155], [8.495, 9.419, 13.149], [7.463, 6.754, 8.677], [3.271, 10.071, 14.942], [6.142, 9.967, 14.466], [3.888, 0.28, 6.671], [4.923, 3.544, 6.093], [3.276, 8.712, 9.591], [9.679, 10.195, 7.948], [1.792, 4.151, 19.482], [2.829, 2.401, 21.54], [0.103, 2.393, 21.734], [4.233, 7.642, 22.03], [2.861, 0.644, 23.491], [8.113, 0.645, 23.491], [0.289, 4.747, 18.382], [9.544, 7.921, 19.835], [0.097, 5.889, 21.739], [8.107, 4.144, 23.505], [9.433, 3.955, 19.705], [6.597, 8.056, 19.549], [4.59, 2.309, 17.913], [6.258, 7.255, 15.643], [9.48, 4.14, 22.03], [2.857, 4.141, 23.5], [0.422, 0.638, 23.549], [6.782, 0.535, 19.306], [2.82, 5.887, 21.543], [6.738, 3.888, 19.537], [8.07, 5.887, 21.544], [6.994, 5.961, 19.562], [8.08, 2.403, 21.544], [0.104, 9.388, 21.731], [3.939, 0.597, 19.951], [3.891, 7.712, 19.907], [1.571, 2.392, 23.122], [8.11, 7.64, 23.495], [5.697, 3.698, 15.61], [5.668, 7.647, 23.56], [8.054, 9.5, 19.351], [8.022, 2.278, 19.413], [3.664, 4.695, 17.362], [5.243, 5.912, 18.705], [4.233, 4.144, 22.029], [6.822, 2.395, 23.127], [5.349, 9.392, 21.738], [5.439, 9.625, 17.186], [7.319, 2.549, 17.39], [1.788, 6.198, 17.969], [9.78, 6.578, 17.924], [4.19, 4.06, 19.991], [9.172, 6.909, 15.029], [0.418, 7.641, 23.555], [7.998, 7.141, 16.568], [5.673, 0.644, 23.552], [9.485, 7.638, 22.027], [5.666, 4.144, 23.559], [3.176, 2.444, 19.325], [4.239, 0.646, 22.026], [2.858, 7.64, 23.497], [6.817, 5.893, 23.13], [5.354, 2.396, 21.737], [5.6, 4.056, 17.662], [5.346, 5.895, 21.744], [4.745, 9.408, 19.086], [2.827, 9.391, 21.542], [4.968, 8.674, 15.575], [3.266, 5.773, 19.279], [9.398, 1.733, 17.661], [1.57, 9.388, 23.122], [8.289, 8.86, 17.481], [8.079, 9.391, 21.543], [1.786, 9.294, 16.466], [0.416, 4.139, 23.556], [9.49, 0.64, 22.025], [6.82, 9.392, 23.124], [0.502, 8.695, 18.094], [7.451, 5.532, 17.657], [1.566, 5.888, 23.126], [9.345, 0.581, 19.959], [2.626, 5.748, 15.998], [3.258, 7.632, 15.936], [3.861, 0.671, 12.434], [0.027, 7.016, 15.198], [3.001, 9.495, 18.057], [9.944, 0.776, 13.977], [5.834, 1.254, 16.112], [10.142, 7.749, 18.561], [1.123, 10.467, 11.004], [8.328, 1.502, 15.466], [0.783, 5.89, 15.32], [0.576, 8.272, 15.306], [9.255, 8.342, 12.606], [0.845, 0.619, 16.269], [3.47, 4.692, 14.509], [1.439, 9.926, 19.737], [1.235, 2.012, 11.501], [1.636, 1.335, 13.639], [8.372, 1.951, 16.696]]}, "structure_after_r2SCAN": {"cell_angstrom": [10.5, 10.5, 29.0], "elements": "O Si O O Si O O O O O O O Si Si O O Si Si O O Si O O O O O O Si Si O Si Si O Si Si Si O Si O O O Si Si O O O O O Si Si O O Si Si O O O O O O Si O O O O Si O O O O Si O O O O Hf O O Hf O O O O O O O Hf O O O O O O Hf O O O O Hf O O O Hf Hf O O Hf Hf O O O O O O O O Hf O Hf O Hf Hf O Hf O Hf O Hf O Hf Hf O Hf O O Hf O Hf Hf O O Hf O Hf O O B O Ca Ca B O O O O B O O Ca Ca O B", "tags": "111010100010011100000100100111111011000101011111000100100001010010110010122222112211112221212122112212111122211111121222122221212111212122211211111111111111111111", "positions_angstrom": [[5.174, 4.382, 10.286], [4.787, 3.45, 14.297], [9.565, 1.966, 11.941], [10.174, 3.996, 5.44], [6.108, 4.122, 11.649], [6.128, 1.006, 5.918], [5.322, 1.469, 10.165], [4.032, 7.667, 8.542], [0.287, 7.834, 7.756], [8.171, 8.088, 8.106], [5.377, 3.251, 12.768], [9.475, 1.37, 5.831], [5.433, 10.312, 6.812], [3.802, 3.91, 9.666], [9.966, 8.566, 10.054], [6.514, -0.003, 11.758], [9.619, 8.668, 8.506], [2.504, 10.096, 7.074], [2.319, 4.42, 5.819], [2.261, 8.677, 6.272], [0.765, 8.012, 6.212], [6.882, 7.009, 10.158], [1.303, 0.606, 6.701], [10.314, 9.224, 5.601], [0.149, 8.255, 12.427], [5.412, 8.695, 6.495], [7.575, 3.194, 5.742], [0.778, 1.633, 17.122], [4.99, 0.253, 11.225], [2.682, 3.314, 10.494], [7.043, 6.911, 11.764], [6.947, 9.51, 12.952], [7.495, 3.543, 11.136], [4.936, 7.294, 7.237], [3.242, 0.821, 13.862], [8.779, 2.635, 10.741], [6.409, 2.52, 8.044], [6.594, 1.3, 9.106], [6.242, 6.45, 7.684], [9.868, 3.722, 10.002], [8.523, 5.543, 8.664], [0.779, 8.862, 11.022], [10.264, 0.127, 6.485], [8.056, 1.477, 9.76], [0.926, 3.21, 16.733], [6.374, 5.567, 12.293], [8.616, 7.064, 12.104], [6.258, 8.087, 12.555], [9.132, 2.937, 6.149], [0.816, 5.0, 6.072], [6.099, 10.469, 8.295], [2.111, 8.012, 10.479], [6.217, 2.586, 6.419], [9.75, 4.507, 8.538], [1.71, 1.341, 18.415], [9.269, 3.171, 7.753], [0.504, 5.069, 7.67], [4.152, 6.164, 6.361], [0.719, 6.55, 5.508], [4.417, 9.433, 10.473], [3.755, 4.588, 6.591], [4.175, 1.946, 14.623], [2.544, 9.824, 8.666], [3.454, 4.271, 8.155], [8.585, 9.292, 13.027], [7.463, 6.754, 8.677], [3.416, 9.976, 14.802], [6.282, 9.991, 14.318], [3.888, 0.28, 6.671], [4.923, 3.544, 6.093], [3.281, 8.704, 9.581], [9.679, 10.195, 7.948], [2.067, 4.012, 19.212], [3.108, 2.257, 21.302], [0.382, 2.249, 21.497], [4.512, 7.498, 21.792], [3.14, 0.5, 23.253], [8.392, 0.501, 23.253], [0.551, 4.596, 18.13], [9.756, 7.735, 19.6], [0.376, 5.745, 21.501], [8.386, 4.0, 23.268], [9.722, 3.832, 19.474], [6.845, 7.951, 19.33], [4.826, 2.213, 17.688], [6.526, 7.212, 15.38], [9.759, 3.996, 21.792], [3.136, 3.997, 23.262], [0.701, 0.494, 23.312], [7.08, 0.429, 19.039], [3.099, 5.743, 21.305], [7.034, 3.79, 19.34], [8.349, 5.743, 21.307], [7.29, 5.854, 19.34], [8.358, 2.259, 21.306], [0.382, 9.244, 21.493], [4.218, 0.46, 19.711], [4.137, 7.566, 19.683], [1.849, 2.248, 22.884], [8.388, 7.496, 23.258], [5.93, 3.593, 15.423], [5.947, 7.503, 23.322], [8.313, 9.374, 19.11], [8.294, 2.16, 19.193], [3.955, 4.66, 17.124], [5.525, 5.793, 18.539], [4.512, 4.0, 21.792], [7.1, 2.251, 22.889], [5.628, 9.248, 21.5], [5.669, 9.483, 16.984], [7.572, 2.485, 17.188], [2.025, 6.082, 17.751], [10.015, 6.425, 17.672], [4.463, 3.916, 19.74], [9.417, 6.786, 14.758], [0.697, 7.497, 23.317], [8.249, 7.012, 16.314], [5.952, 0.5, 23.314], [9.764, 7.494, 21.789], [5.945, 4.0, 23.321], [3.427, 2.299, 19.105], [4.518, 0.501, 21.788], [3.136, 7.496, 23.259], [7.096, 5.749, 22.892], [5.633, 2.252, 21.499], [5.86, 3.962, 17.484], [5.625, 5.751, 21.506], [4.985, 9.252, 18.87], [3.106, 9.247, 21.304], [5.186, 8.576, 15.362], [3.533, 5.645, 19.048], [9.634, 1.625, 17.452], [1.848, 9.244, 22.884], [8.552, 8.72, 17.236], [8.358, 9.247, 21.305], [2.005, 9.126, 16.288], [0.694, 3.995, 23.318], [9.769, 0.496, 21.787], [7.098, 9.248, 22.886], [0.726, 8.545, 17.903], [7.677, 5.424, 17.402], [1.844, 5.744, 22.888], [9.633, 0.43, 19.721], [2.841, 5.656, 15.788], [3.506, 7.516, 15.722], [3.97, 0.622, 12.391], [0.272, 6.811, 14.971], [3.234, 9.332, 17.855], [10.115, 0.606, 13.854], [6.054, 1.156, 15.994], [10.368, 7.584, 18.334], [1.117, 10.376, 11.15], [8.52, 1.357, 15.287], [0.976, 5.651, 15.11], [0.871, 8.039, 15.12], [9.297, 8.148, 12.559], [1.009, 0.434, 16.065], [3.694, 4.616, 14.311], [1.684, 9.786, 19.52], [1.281, 1.983, 11.473], [1.765, 1.325, 13.575], [8.597, 1.852, 16.496]]}, "run_times": ["melt and quench of 2 cells with the learned potential PET-MAD, 64 runs (162 atoms): 2,116 to 6,489 s each on 4 vCPUs (AMD EPYC, Intel Xeon).", "r²SCAN relaxation, 128 runs (162 atoms): 113 to 1,052 s each on 16 vCPUs (AMD EPYC, Intel Xeon).", "HSE06 single point, 4 runs (162 atoms): 430 to 796 s each on 16 vCPUs (AMD EPYC, Intel Xeon)."]}